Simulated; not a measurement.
{"fragment": "AlCl4", "formula": "AlCl4", "face": "NiAl(110)", "about": "Part of a network of reactions for the thermal atomic layer deposition of NiAl on itself. The slab was cut from the crystal at rev-vdW-DF2's lattice (a = 2.881 Å), and is 6.2 Å thick, with its lowest 50% of atoms held and Al and Ni outermost. In rev-vdW-DF2 it had the lowest surface energy of 8 endings of 5 low-index faces that aren't polar, each in its smallest cell, at chemical potentials midway between those of the film's equilibria with its two neighbouring solids. In rev-vdW-DF2's tests of this slab with Cl, CO and an adatom, a finer k-mesh than the energies' moved an energy of adsorption by up to 0.02 eV (1.2%), a wider cell (where the site was the same) by 0.01 eV (1.1%), and more held layers by 0.04 eV (2.9%), where the percentages are of those energies' mean size.", "method": "Plane-wave PAW DFT. rev-vdW-DF2 made the structures and vibrations, from starts that learned potentials proposed, and r²SCAN+rVV10, optB88-vdW and RPBE are single points on those structures. optB88-vdW is close kin to rev-vdW-DF2, so their agreement shows little, and RPBE has no dispersion, so it binds large fragments too weakly. A star marks what is adsorbed. Each fragment is alone in its cell on a clean face, where a film that grows is crowded and rough. Energies are electronic, with no zero-point energy unless they say so. The slab is Al32Ni32, with its lowest 32 atoms held, in a cell of 0.94 nm² by 25 Å, with a dipole correction. Its k-mesh is 2×2 shifted for structures and 3×3 for energies, which are extrapolated from a Gaussian smearing of 0.2 eV. Each energy had a search for lower electronic states. rev-vdW-DF2's also tested for a magnet, and the other methods have spin only where it found one. Free molecules and solids were relaxed in rev-vdW-DF2 too, in cells and meshes of their own, and each method has one cutoff for them and the slab. Atoms count as bonded within 1.22 times the sum of their covalent radii plus 0.1 Å, and hollows of different stacking aren't told apart. Wavenumbers are with the slab held still, so by the reduced mass the stretch of a bond to one of its atoms is too low, by up to about half where that atom is much the lighter.", "search": "The learned potential PET-MAD relaxed 112 starts, which were made by docking it at random sites. It then tried 96 changes to the lowest. Another learned potential relaxed 144 more starts. DFT relaxed 5 of the proposed structures.", "known_errors": ["Against 9 binding energies of H, O and small molecules on Ru, Rh and Ir, derived from measurements, the mean absolute error was 0.33 eV (29% of the mean size) in rev-vdW-DF2, 0.49 (43%) in r²SCAN+rVV10, 0.33 (29%) in optB88-vdW and 0.29 (25%) in RPBE. In rev-vdW-DF2, all of them were too strong. RPBE's error is mostly that of NH₃ and two alkanes, which it binds too weakly or not at all. In rev-vdW-DF2, 7 differences between them of over 0.2 eV (0.61 on average) were 25% off, and 100% had the right sign. So rev-vdW-DF2 missed our pass mark (0.2 eV and 25%, with differences under 50% off and 85% right in sign). Trends between faces are barely tested. No measured case had a halogen, a precursor or a large ligand, or was on Mo or a compound.", "In all 26 whole reactions that were checked against tabulated enthalpies (of metal halides, carbonyls and RuO₄), all four methods put the way from the gaseous precursor to the film too far uphill, by a mean 1.6 to 1.9 eV a molecule (47% to 57% of the mean size). Their spread doesn't show this error, and how it's shared among the steps is unknown.", "A random 75 early fragments were searched again, about three times as hard and from another seed. In rev-vdW-DF2 that found a state over 0.1 eV lower (3% of a mean formation energy) in 6 of them, by at most 0.8 eV. The larger ones among them had had about 50 to 65 starts on PET-MAD, where later ones have 112."], "first_starts_that_became_something_else_on_PET-MAD": {"AlCl3* + Cl*": 69, "AlCl2* + 2 Cl*": 15}, "formation_energy_eV": {"reaction": "Al(solid) + 4 HCl(g) → AlCl4* + 2 H2(g)", "rev-vdW-DF2": -5.33, "r²SCAN+rVV10": -5.58, "optB88-vdW": -5.8, "RPBE": -4.1, "range": "1.70 eV, 33% of their mean size (0.47 eV without RPBE)", "signs": "agree"}, "in_rev-vdW-DF2": {"bonded": "Cl to 1 Al (×2)", "bonds_to_the_slab_Å": {"Cl4–Al(s)": [2.52], "Cl5–Al(s)": [2.52]}, "own_bonds_Å": {"Al1–Cl2": 2.15, "Al1–Cl3": 2.09, "Al1–Cl4": 2.22, "Al1–Cl5": 2.22}, "bader_charge_e": -0.88, "bader_charges_e": {"Al1": 2.38, "Cl2": -0.8, "Cl3": -0.79, "Cl4": -0.84, "Cl5": -0.84}, "work_function_eV": {"clean": 4.89, "with_it": 5.75}, "largest_move_of_a_slab_atom_Å": 0.14, "wavenumbers_cm-1": "26 30 40 46 64 87 116 125 163 180 181 317 390 450 557", "poses_and_their_eV_above_it_on_the_structures_mesh": [["Cl to 1 Al (×2)", 0.0], ["Cl to 1 Al; Cl to 1 Ni (×2)", 0.12]], "structure_Å": "Al1 0.00 0.00 3.57; Cl2 1.67 -1.18 2.93; Cl3 -0.25 0.18 5.64; Cl4 0.15 2.01 2.65; Cl5 -1.85 -0.82 2.65; Al(s) 0.01 1.77 0.14; Al(s) -1.66 -0.60 0.14"}, "run_times": ["a search for a fragment's poses with the learned potential PET-MAD (69 atoms): 376 s on 16 vCPUs (AMD EPYC).", "relaxations with a learned potential, and not DFT (69 atoms): 16 s on one shared H100.", "rev-vdW-DF2 relaxation of a slab, 6 runs (64 to 69 atoms): 23 to 180 s each on 16 vCPUs (AMD EPYC).", "rev-vdW-DF2 single point on a slab, with a search for lower electronic states, 3 runs (64 to 69 atoms): 12 to 206 s each on 16 vCPUs (AMD EPYC).", "r²SCAN+rVV10 single point on a slab, with a search for lower electronic states, 2 runs (64 to 69 atoms): 68 to 111 s each on 16 vCPUs (AMD EPYC).", "optB88-vdW single point on a slab, with a search for lower electronic states, 2 runs (64 to 69 atoms): 25 to 46 s each on 16 vCPUs (AMD EPYC).", "RPBE single point on a slab, with a search for lower electronic states, 2 runs (64 to 69 atoms): 17 to 39 s each on 16 vCPUs (AMD EPYC).", "rev-vdW-DF2 force constants of an adsorbate by finite differences in the DFT code (69 atoms): 355 s on 16 vCPUs (AMD EPYC)."]}